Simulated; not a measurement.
{"formula": "Li5TaO5", "space_group": "C2/m", "property": "quasiparticle band gap", "method": {"name": "G₀W₀ from r²SCAN, without phonons or spin–orbit coupling, but for the values that name the coupling", "program": "dft", "known_error": "In our tests on 47 oxides of early transition metals, G₀W₀ from r²SCAN was nearly always too wide: by 0.3 eV on average against ten band gaps, and by 1.2 against 37 edges of absorption. With Ti, V or Cr that is probably partly because our basis is incomplete."}, "notes": ["For the gap with spin–orbit coupling, each band edge is moved as the coupling moves it in r²SCAN.", "Excitons absorb light below this gap: by some tens of meV in a covalent semiconductor, by up to several tenths of an eV in an oxide, and by 1 to 4 eV where molecular ions or separate groups, such as NO₂⁻ or VO₄³⁻, hold them.", "The DFT code gives the quasiparticle levels, and our own scripts extrapolate them in plane waves and k-points and interpolate them onto a denser mesh of k-points.", "Coordinates of k are in the reciprocal axes of the conventional cell."], "caution": "The crystal's structure or ground state is in some doubt; see the notes after the results.", "values": {"band_gap_eV": 6.38, "gap_type": "indirect", "valence_top_at": "near k = (0, 0.58, 0)", "conduction_bottom_at": "Γ", "least_direct_gap_eV": 6.6, "least_direct_gap_at": "Γ", "numerical_error_eV": 0.08, "quasiparticle_weight_at_valence_top": 0.77, "quasiparticle_weight_at_conduction_bottom": 0.81, "gap_between_the_same_states_in_r²SCAN_eV": 4.33, "gap_between_the_same_states_with_bare_exchange_eV": 14.6, "band_gap_with_spin_orbit_eV": 6.33, "least_direct_gap_with_spin_orbit_eV": 6.5}, "structure": {"cell": {"a": 9.709, "b": 3.993, "c": 5.794, "beta": 108.64}, "sites": [["Li", "2a", 0, 0, 0], ["Li", "4i", 0.2856, 0, 0.1535], ["Li", "4i", 0.3081, 0, 0.6393], ["Ta", "2c", 0, 0, 0.5], ["O", "2d", 0, 0.5, 0.5], ["O", "4i", 0.1459, 0, 0.3265], ["O", "4i", 0.1569, 0, 0.8177]], "relaxed_in": "r²SCAN", "starting_structure": "a calculated one from the Materials Project"}, "ground_state": {"method": "r²SCAN", "program": "dft", "energy_above_hull_meV_per_atom": 4, "band_gap_eV": 4.32, "band_gap_with_spin_orbit_eV": 4.27, "magnetic_order": "none"}, "notes_on_the_results": {"notes": ["On 72 k-points, with the screening and the empty bands cut off at 100 eV, G₀W₀'s gap is an unconverged 6.06 eV. Extrapolating the mesh, from 32 and 72 points, changes that by −0.01 eV. Extrapolating the basis, by runs with harder PAW files and cutoffs of up to 260 eV on a coarser mesh, and by a remainder that is fitted to higher cutoffs in small cells, changes it by +0.32 eV. An edge lies between the mesh's points, where the correction is interpolated. The numerical error is about ±0.08 eV, mostly from the basis.", "The remaining notes are on the crystal's structure and ground state.", "Learned potentials relaxed some other structures of this formula and put them higher, and DFT didn't calculate them, so one may still be lower."]}, "run_times": {"this_property": ["G₀W₀@r²SCAN quasiparticle energies with their ground state, 6 runs (11 atoms): from 8 s (2×2×2 k-mesh, 271 bands, 100 eV screening cutoff) to 49 s (2×2×2 k-mesh, 1,049 bands, 260 eV screening cutoff) on 4 vCPUs (AMD EPYC), summing to 2.5 min.", "r²SCAN single point with band energies, 2 runs (11 atoms, 100 k-points): 6 s (bands at 2 k-points) and 7 s (bands at 28 k-points) on 4 vCPUs (AMD EPYC).", "r²SCAN+SOC single point with band energies (11 atoms, 100 k-points, with a search for the band edges over many further k-points): 11 s on 16 vCPUs (AMD EPYC).", "Together these used 14 vCPU-minutes."]}}